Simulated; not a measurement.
{"formula": "Y5Ge2O12", "space_group": "C2/m", "property": "orbital make-up of the electronic states", "method": {"name": "r²SCAN, with Löwdin's projections of the states", "program": "our DFT code", "known_error": "In our tests on 61 crystals, our DFT code and VASP agreed within 0.05 eV on a centre and 1 point on a share nine times in ten, but another choice of orbitals often changes a share by 10 to 60% of itself, and typically moves a centre by 0.1 eV, or by 0.3 for an early metal's d and 0.7 for a metal's p."}, "notes": ["Our DFT code projects the states on free atoms' orbitals, made orthogonal by Löwdin's method, and our own script averages over energy, so counts and shares are approximate.", "A shell's centre is the mean energy of the middle 80% of its filled states, over all its element's atoms, and its marks are the means around their 10% and 90% points. Its count includes its share of the bonds, so a formally empty shell has one too.", "What a shell has below the lowest energy that is counted, as in the 2s bands of N, O and F, is left out, so its count can be short.", "Energies are from the Fermi level, and states are counted down to −12 eV, or −17 for Ge 4s. A shell may have gaps between its marks, so its centre is a mean and needn't be a level. Weight in a distant band can pull a mark far out, and the centre too.", "Densities of states are of both spins, and are converged to about 5%, except beside narrow peaks and in dips. Those at the Fermi level are averaged over about 0.1 eV, so beside a steep edge they take in its tail.", "The rest of the states lies in shells that aren't named, such as most elements' outer s, or in no orbital, as between the atoms. Most metals' empty p shells aren't projected on, so their neighbours' counts and shares take in part of that weight.", "The d shell of Y is wide enough to take in part of the neighbours' states, so its weight in the filled states and at the Fermi level can be too high.", "The remaining notes are on the crystal's structure and ground state.", "Without a U, r²SCAN can turn an insulating oxide or halide with moments into a metal.", "r²SCAN can give a metal moments that are too large, or that the real one lacks, and can choose the wrong order."], "values": {"filled_shells": {"Y 4d": {"electrons_per_atom": 1.1, "centre_eV": -2.07, "lower_mark_eV": -4.0, "upper_mark_eV": -0.8}, "Ge 4s": {"electrons_per_atom": 0.6, "centre_eV": -7.0, "lower_mark_eV": -8.9, "upper_mark_eV": -5.9}, "Ge 4p": {"electrons_per_atom": 0.9, "centre_eV": -4.12, "lower_mark_eV": -5.1, "upper_mark_eV": -2.5}, "O 2p": {"electrons_per_atom": 4.9, "centre_eV": -1.75, "lower_mark_eV": -4.4, "upper_mark_eV": -0.4}}, "states_at_the_fermi_level_per_eV_per_atom": 0.44, "mean_states_per_eV_per_atom_in_ranges_from_the_fermi_level": {"−1.5 to 0 eV": 1.08, "−0.3 to 0 eV": 0.61, "0 to 0.3 eV": 0.17, "0 to 1.5 eV": 0.035}, "shares_at_the_fermi_level_percent": {"O 2p": 96, "Y 4d": 3, "the rest": 2}, "states_at_the_fermi_level_per_eV_per_atom_of_its_element": {"Y 4d": 0.042, "Ge 4s": 0.001, "Ge 4p": 0.002, "O 2p": 0.66}}, "structure": {"cell": {"a": 12.229, "b": 5.727, "c": 7.209, "beta": 107.14}, "sites": [["Y", "2a", 0, 0, 0], ["Y", "4i", 0.3059, 0, 0.1428], ["Y", "4i", 0.3061, 0, 0.6637], ["Ge", "4h", 0, 0.2453, 0.5], ["O", "4i", 0, 0, 0.6775], ["O", "4i", 0.4995, 0, 0.6786], ["O", "8j", 0.1531, 0.2495, 0.0757], ["O", "8j", 0.1591, 0.2594, 0.5801]], "relaxed_in": "r²SCAN", "starting_structure": "a calculated one from the Alexandria database"}, "ground_state": {"method": "r²SCAN", "program": "our DFT code", "energy_above_hull_meV_per_atom": 36, "magnetic_order": "ferromagnetic", "kind_of_order_is_decided_in_this_method": false}, "notes_on_the_results": {"notes": ["Within 1.5 eV of the Fermi level the density of states, per eV and atom and averaged over about 0.1 eV, is highest (1.33) at −0.50 eV. It stays above half of that from −2.38 to −0.18 eV. Within 1.5 eV of the Fermi level it is lowest (0.000) at the upper end of that range."]}, "run_times": {"this_property": ["Our DFT code, r²SCAN single point with density of states (19 atoms, 245 k-points, 1,690-point k-mesh for the density of states, spin-polarised): 97 s on 16 vCPUs (AMD EPYC)."]}}